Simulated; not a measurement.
{"title": "HCl splitting its H–Cl bond over In and PH, with H₂O as the proton's relay, on InP(100)-(2×2), ending in P dimers with one H each", "sort": "an etchant's dissociation", "process": "chemical etching, by neutral molecules or atoms in a vacuum, with no ions, light or solvent", "equation": "*In + *PH + HCl(g) + H₂O(g) → *In–Cl + *PH–H + H₂O(g)", "notation": "A star marks an atom that is bound to the rest of the solid, a dot a dangling bond, and (g) one molecule or atom in the gas.", "surface": "InP(100)-(2×2), ending in P dimers with one H each.", "molecules": ["HCl, hydrogen chloride", "H₂O, water"], "series": [{"series": "A molecule parts over two of the surface's atoms (the proton's relay: H₂O; the surface: InP(100)-(2×2), ending in P dimers with one H each; the atoms to which its halves are drawn: In and PH)", "what_changes": "the etchant", "here": "HCl"}, {"series": "A molecule parts over two of the surface's atoms (the etchant: HCl; the surface: InP(100)-(2×2), ending in P dimers with one H each; the atoms to which its halves are drawn: In and PH)", "what_changes": "the proton's relay", "here": "H₂O"}], "method": {"slab": "The slab was cut from the bulk crystal, with 9 atomic layers and a back of P dimers with one H each, which fills its bands. The lowest 4 layers and their H are held. For this record DFT relaxed all but the 36 held atoms of the slab's 80 (In₃₂P₄₀H₈), in a periodic cell of 11.77 by 11.77 Å at 90° (1.39 nm²) that is 30 Å high.", "dft": "Plane-wave PAW DFT, with a cutoff of 540 eV (around which the plane waves fade out), a 2×2 mesh of k-points shifted from Γ by 0.5 and 0.5 of a step, Gaussian smearing of 0.01 eV and a dipole correction. Each gas is one molecule in a box, at the same cutoff. Structures were converged on r²SCAN+rVV10's own forces, to 0.03 eV/Å unless a doubt says otherwise, by our optimiser, in which a learned potential only chooses the next point. Each energy is then a single point with a search for lower electronic states, magnetic ones included. The values in HSE06-D3(BJ), rev-vdW-DF2, RPBE and ωB97M-V are such single points on r²SCAN+rVV10's structures, and not those methods' own minima or saddles. RPBE has no dispersion term, so can put a state that dispersion binds, as it does a large adsorbed molecule, far too high.", "search": "Paths were searched with the potential PET-MAD (PET-MAD-S 1.6, learned from r²SCAN without spin), with D3(BJ) added. From 2 choices of reacting atoms it relaxed 159 poses with the bonds half made, tried to climb from 9 of them to saddles, and drove the bonds from 16 other starts, and found 16 paths, repeats included. The choices were of these sorts: over two bonded atoms; over two atoms that aren't bonded. 6 of the lowest paths were then tried in DFT. The record gives one that runs downhill from the gas if there is one, and otherwise the lowest, preferring those without side reactions. Each saddle has a negative curvature in DFT, and was followed down on both sides. A lower path, or another reaction altogether, may exist. Any barrier between the gas and the path's start wasn't searched for in DFT. Beside those counts, a second search from 26 new starts, with another learned potential, offered DFT two further paths. The lowest product was also sought by a second search, from new starts.", "zero_point_terms": "They are harmonic, from the vibrations of 13 atoms at and around the reacting bonds, with all the others held.", "warnings": "The optimiser's points go through the program's interface for dynamics, which can warn of a trajectory's energy whenever the search jumps to an unrelated structure. A real change of electronic state at a given structure shows against its single point, and is then listed as a doubt."}, "known_errors": ["This sort of step hasn't been checked against measurements. Where 17 saddles from the same search were set against experiments, mostly for small molecules on silicon and metals, r²SCAN+rVV10's energy from the gas was off by 0.38 eV on average (70% of their mean size), and too low in 16.", "In a random 44 steps with a whole barrier, a harder search from another seed moved that by a mean 0.04 eV (3%), and lowered no highest saddle by over 0.05 eV, but in two it found only a barrier 0.3 or 0.5 eV (5 or 48%) higher. Of eight with a partial or stray path, it lowered one by 1.05 eV (75% of those barriers' mean). Of 11 with no barrier, it gave a saddle in one. ", "Energies are electronic ones, extrapolated to no smearing, with no zero-point, thermal or entropy terms and no spin–orbit coupling. They hold for this slab and coverage, and the slab's size wasn't varied for this case."], "doubts": ["Some of these results are doubtful; see the notes after them."], "reacting_bonds": {"mechanism_searched": "The molecule's Cl goes to In. Its H goes to PH. The proton goes by way of H₂O, which takes it and gives up one of its own.", "site_and_mechanism": "over two bonded atoms", "bonds_to_form": ["In57–Cl81", "O83–H82", "P69–H84"], "bonds_to_break": ["Cl81–H82", "O83–H84"]}, "outcome": "One saddle was found on the path.", "values": [{"quantity": "barrier", "definition": "The energy of the saddle less that of the path's start.", "eV": {"r²SCAN+rVV10": 0.71, "HSE06-D3(BJ)": 0.83, "rev-vdW-DF2": 0.67, "RPBE": 0.75, "ωB97M-V": 0.84}, "agreement": "The slab's 4 methods with dispersion span 0.17 eV, or 24% of r²SCAN+rVV10's value.", "zero_point_term_to_add_eV": {"r²SCAN+rVV10": -0.01}}, {"quantity": "saddle's energy from the gas", "definition": "The energy of the saddle less that of the reactants apart. It's negative where the saddle lies below the gas's level.", "eV": {"r²SCAN+rVV10": -0.22, "HSE06-D3(BJ)": -0.08, "rev-vdW-DF2": -0.15, "RPBE": 0.58, "ωB97M-V": 0.08}, "agreement": "The slab's 4 methods with dispersion disagree on the sign, and span 0.30 eV, or 136% of r²SCAN+rVV10's value. RPBE, without dispersion, has the opposite sign to r²SCAN+rVV10.", "zero_point_term_to_add_eV": {"r²SCAN+rVV10": 0.1}}, {"quantity": "reverse barrier", "definition": "The energy of the saddle less that of the path's end.", "eV": {"r²SCAN+rVV10": 1.01, "HSE06-D3(BJ)": 1.04, "rev-vdW-DF2": 0.99, "RPBE": 1.32, "ωB97M-V": 1.33}, "agreement": "The slab's 4 methods with dispersion span 0.34 eV, or 34% of r²SCAN+rVV10's value.", "zero_point_term_to_add_eV": {"r²SCAN+rVV10": 0.0}}, {"quantity": "adsorption energy", "definition": "The energy of the path's start less that of the reactants apart. It's negative where the gas binds, before it reacts. Only places near the reacting sites were searched.", "eV": {"HSE06-D3(BJ)": -0.91, "rev-vdW-DF2": -0.82, "RPBE": -0.17, "ωB97M-V": -0.76}, "zero_point_term_to_add_eV": {"r²SCAN+rVV10": 0.1}}, {"quantity": "reaction energy", "definition": "The energy of the products apart less that of the reactants apart. It's negative where the step releases energy. The surface after was relaxed from this path's end, and may not be in its lowest form.", "eV": {"r²SCAN+rVV10": -1.05, "HSE06-D3(BJ)": -0.95, "rev-vdW-DF2": -0.99, "RPBE": -0.73, "ωB97M-V": -1.08}, "agreement": "The slab's 4 methods with dispersion agree on the sign, and span 0.13 eV, or 12% of r²SCAN+rVV10's value. RPBE, without dispersion, has the same sign as r²SCAN+rVV10.", "zero_point_term_to_add_eV": {"r²SCAN+rVV10": 0.06}}, {"quantity": "reaction energy before anything leaves", "definition": "The energy of the path's end less that of the reactants apart.", "eV": {"r²SCAN+rVV10": -1.23, "HSE06-D3(BJ)": -1.12, "rev-vdW-DF2": -1.14, "RPBE": -0.74, "ωB97M-V": -1.25}, "agreement": "The slab's 4 methods with dispersion agree on the sign, and span 0.13 eV, or 11% of r²SCAN+rVV10's value. RPBE, without dispersion, has the same sign as r²SCAN+rVV10.", "zero_point_term_to_add_eV": {"r²SCAN+rVV10": 0.1}}, {"quantity": "desorption energy of what leaves", "definition": "The energy of the products apart less that of the path's end. It includes the surface's relaxation afterwards, and no barrier to it was searched for.", "eV": {"r²SCAN+rVV10": 0.18, "HSE06-D3(BJ)": 0.17, "rev-vdW-DF2": 0.16, "RPBE": 0.01, "ωB97M-V": 0.16}, "agreement": "The slab's 4 methods with dispersion agree on the sign, and span 0.02 eV, or 11% of r²SCAN+rVV10's value.", "zero_point_term_to_add_eV": {"r²SCAN+rVV10": -0.04}}], "rate_constants": {"about": "log₁₀ of rates in s⁻¹ over one saddle at one site, by harmonic transition-state theory. Each takes its method's energies, and r²SCAN+rVV10's quantum vibrations of the atoms that the zero-point terms cover, with those under 50 cm⁻¹ raised to that. The spread is that of the methods with dispersion. It isn't the whole error, since tunnelling, other paths, anharmonic motion and the other atoms' entropy are left out. None is given where a barrier is too low for the theory, or from a molecule that the method binds by under 3kT. They haven't been checked against measurements, and aren't rates of growth or etching.", "tables": [{"of": "From the path's start over the saddle. The molecule can desorb instead, so this doesn't rank gases by how readily they react.", "rates": [{"celsius": 25, "log10_per_second": {"r²SCAN+rVV10": 0.2, "HSE06-D3(BJ)": -1.8, "rev-vdW-DF2": 1.0, "RPBE": null, "ωB97M-V": -1.9}, "spread_in_decades": 2.9}, {"celsius": 250, "log10_per_second": {"r²SCAN+rVV10": 5.3, "HSE06-D3(BJ)": 4.2, "rev-vdW-DF2": 5.8, "RPBE": null, "ωB97M-V": 4.1}, "spread_in_decades": 1.7}, {"celsius": 600, "log10_per_second": {"r²SCAN+rVV10": 8.0, "HSE06-D3(BJ)": 7.3, "rev-vdW-DF2": 8.3, "RPBE": null, "ωB97M-V": 7.3}, "spread_in_decades": 1.0}]}, {"of": "Backwards from the path's end over the saddle. The molecule can desorb instead, so this doesn't rank gases by how readily they react.", "rates": [{"celsius": 25, "log10_per_second": {"r²SCAN+rVV10": -6.3, "HSE06-D3(BJ)": -6.9, "rev-vdW-DF2": -6.1, "RPBE": null, "ωB97M-V": -11.8}, "spread_in_decades": 5.7}]}]}, "notes": ["A separate search over sites and conformers found no product of this equation alone that lies more than 0.05 eV below this path's."], "states": {"about": "All of these are r²SCAN+rVV10's, unless a key names another method. An atom's number is its place in the cell, and a bonded neighbour is any atom within about 1.3 times the sum of the covalent radii, which at a saddle can be a mere contact. Energies count from the surface before the step, with any arriving gas far away. An imaginary wavenumber is from DFT's curvature along a direction that the optimiser's model gave, so its size is a lower limit. Stiff vibrations are the harmonic ones above 1300 cm⁻¹, of the atoms around the reacting bonds alone. Bader's charges are left out where their basins were doubtful, and on a slab with covalent bonds between like atoms, where their signs can mislead. Löwdin's are on another scale, and are too positive by the electrons that their orbitals miss, as their mean shows. A slab's gap and edges are those of the whole thin slab at its k-points, surface states and underside included, so they aren't the material's own. Those points omit Γ, so they can overstate even the slab's gap, and serve only to compare states. Where a molecule has no bound empty level, its LUMO is a state of its box. The dipole is the whole cell's, and is positive where its positive end is on top.", "in_order": [{"state": "the surface before the step", "is": "a minimum", "stiff_vibrations_per_cm": [2393], "bonded_neighbours_Å": {"In57": "P54 2.54, P70 2.57, P49 2.61, P69 2.64", "P69": "H79 1.42, P66 2.24, In64 2.64, In57 2.64"}, "loewdin_charges_e": {"In57": 0.3, "P69": 0.06, "mean of all atoms": 0.03}, "gap_eV": {"r²SCAN+rVV10": 1.31, "HSE06-D3(BJ)": 1.73}, "band_edges_from_the_vacuum_eV": {"r²SCAN+rVV10": {"highest_filled": -5.02, "lowest_empty": -3.7}, "HSE06-D3(BJ)": {"highest_filled": -5.25, "lowest_empty": -3.52}}, "dipole_e_Å": 0.02}, {"state": "the first arriving gas", "is": "a molecule of HCl", "lengths_Å": {"Cl81–H82": 1.28}, "stiff_vibrations_per_cm": [2974], "bonded_neighbours_Å": {"Cl81": "H82 1.28", "H82": "Cl81 1.28"}, "loewdin_charges_e": {"Cl81": -0.19, "H82": 0.28, "mean of all atoms": 0.05}, "homo_lumo_gap_eV": {"r²SCAN+rVV10": 7.77, "HSE06-D3(BJ)": 8.29}}, {"state": "the second arriving gas", "is": "a molecule of H₂O", "lengths_Å": {"O83–H84": 0.96}, "stiff_vibrations_per_cm": [1642, 3811, 3913], "bonded_neighbours_Å": {"O83": "H84 0.96, H85 0.96", "H84": "O83 0.96"}, "loewdin_charges_e": {"O83": -0.73, "H84": 0.43, "mean of all atoms": 0.04}, "homo_lumo_gap_eV": {"r²SCAN+rVV10": 7.22, "HSE06-D3(BJ)": 7.97}}, {"state": "the path's start", "is": "a minimum", "lengths_Å": {"In57–Cl81": 3.32, "O83–H82": 1.33, "P69–H84": 4.22, "Cl81–H82": 1.46, "O83–H84": 1.01}, "stiff_vibrations_per_cm": [1616, 2397, 2976, 3796], "bonded_neighbours_Å": {"In57": "P54 2.57, P70 2.58, P49 2.59, P69 2.63", "P69": "H79 1.41, P66 2.23, In57 2.63, In64 2.64", "Cl81": "H82 1.46", "H82": "Cl81 1.46", "O83": "H85 0.97, H84 1.01", "H84": "O83 1.01"}, "loewdin_charges_e": {"In57": 0.31, "P69": 0.07, "Cl81": -0.33, "H82": 0.28, "O83": -0.59, "H84": 0.36, "mean of all atoms": 0.03}, "gap_eV": {"r²SCAN+rVV10": 1.33, "HSE06-D3(BJ)": 1.74}, "dipole_e_Å": 0.22}, {"state": "the saddle", "is": "a saddle", "energy_eV": -0.22, "lengths_Å": {"In57–Cl81": 2.8, "O83–H82": 1.06, "P69–H84": 1.89, "Cl81–H82": 1.79, "O83–H84": 1.11}, "angles_deg": {"H82–Cl81–In57": 89, "Cl81–H82–O83": 162, "H84–O83–H82": 98, "O83–H84–P69": 167}, "imaginary_wavenumber_per_cm": 154, "stiff_vibrations_per_cm": [1369, 1552, 1594, 2313, 2344, 3748], "bonded_neighbours_Å": {"In57": "P70 2.55, P49 2.56, P54 2.61, Cl81 2.80", "P69": "H79 1.43, P66 2.22, In64 2.73", "Cl81": "In57 2.80", "H82": "O83 1.06", "O83": "H85 0.97, H82 1.06, H84 1.11", "H84": "O83 1.11"}, "loewdin_charges_e": {"In57": 0.41, "P69": -0.07, "Cl81": -0.42, "H82": 0.36, "O83": -0.52, "H84": 0.3, "mean of all atoms": 0.03}, "gap_eV": {"r²SCAN+rVV10": 1.32, "HSE06-D3(BJ)": 1.73}, "dipole_e_Å": 0.38, "other_bonds_since_the_reactants": "In57–P69 parted"}, {"state": "the path's end", "is": "a minimum", "energy_eV": -1.23, "lengths_Å": {"In57–Cl81": 2.62, "O83–H82": 0.96, "P69–H84": 1.42, "Cl81–H82": 2.46, "O83–H84": 2.91}, "stiff_vibrations_per_cm": [1642, 2359, 2375, 3760, 3876], "bonded_neighbours_Å": {"In57": "P54 2.53, P70 2.56, P49 2.56, Cl81 2.62", "P69": "H84 1.42, H79 1.42, P66 2.22", "Cl81": "In64 2.62, In57 2.62", "H82": "O83 0.96", "O83": "H85 0.96, H82 0.96", "H84": "P69 1.42"}, "loewdin_charges_e": {"In57": 0.42, "P69": 0.1, "Cl81": -0.29, "H82": 0.4, "O83": -0.73, "H84": 0.02, "mean of all atoms": 0.03}, "gap_eV": {"r²SCAN+rVV10": 1.34, "HSE06-D3(BJ)": 1.76}, "dipole_e_Å": -0.14, "other_bonds_since_the_reactants": "In64–Cl81 formed, and In57–P69 and In64–P69 parted"}, {"state": "the surface after the step", "is": "a minimum", "lengths_Å": {"In57–Cl81": 2.6, "P69–H84": 1.42}, "stiff_vibrations_per_cm": [2352, 2362], "bonded_neighbours_Å": {"In57": "P54 2.53, P70 2.56, P49 2.56, Cl81 2.60", "P69": "H84 1.42, H79 1.42, P66 2.22", "Cl81": "In57 2.60, In64 2.60", "H84": "P69 1.42"}, "loewdin_charges_e": {"In57": 0.42, "P69": 0.11, "Cl81": -0.28, "H84": 0.02, "mean of all atoms": 0.03}, "gap_eV": {"r²SCAN+rVV10": 1.34, "HSE06-D3(BJ)": 1.76}, "band_edges_from_the_vacuum_eV": {"r²SCAN+rVV10": {"highest_filled": -5.17, "lowest_empty": -3.83}, "HSE06-D3(BJ)": {"highest_filled": -5.42, "lowest_empty": -3.65}}, "dipole_e_Å": -0.1, "other_bonds_since_the_reactants": "In64–Cl81 formed, and In57–P69 and In64–P69 parted"}, {"state": "the leaving gas", "is": "a molecule of H₂O", "lengths_Å": {"O83–H82": 0.96}, "stiff_vibrations_per_cm": [1641, 3810, 3913], "bonded_neighbours_Å": {"H82": "O83 0.96", "O83": "H85 0.96, H82 0.96"}, "loewdin_charges_e": {"H82": 0.43, "O83": -0.73, "mean of all atoms": 0.04}, "homo_lumo_gap_eV": {"r²SCAN+rVV10": 7.22, "HSE06-D3(BJ)": 7.97}}]}, "structures": {"about": "Positions in Å of the reacting groups and the atoms that hold them, with the vacuum along +z. The minima and saddles are r²SCAN+rVV10's. The slab is periodic in its plane, so two bonded atoms may be printed a cell apart.", "the path's start": "P49 7.37 4.41 16.11; P54 4.44 7.32 15.64; In57 5.83 6.06 17.39; In64 2.69 3.02 17.38; P66 2.09 6.76 18.89; P69 3.64 5.18 18.55; P70 6.70 8.03 18.80; H79 3.97 4.85 19.89; Cl81 7.05 4.23 19.87; H82 6.84 5.35 20.77; O83 6.64 6.45 21.50; H84 6.65 7.14 20.77; H85 5.73 6.43 21.83", "the saddle": "P49 7.44 4.38 16.01; P54 4.46 7.20 15.77; In57 6.16 6.09 17.42; In64 2.69 3.13 17.37; P66 1.82 6.93 18.94; P69 3.32 5.29 18.92; P70 6.73 8.08 18.92; H79 2.79 4.55 20.03; Cl81 7.10 4.49 19.51; H82 6.09 5.43 20.64; O83 5.27 5.92 21.09; H84 4.55 5.83 20.24; H85 4.93 5.33 21.77", "the path's end": "P49 7.43 4.39 16.07; P54 4.33 7.34 15.74; In57 5.95 6.12 17.24; In64 2.70 2.86 17.27; P66 1.19 7.69 19.00; P69 2.36 6.52 20.49; P70 6.71 7.93 18.89; H79 2.26 7.51 21.51; Cl81 4.43 4.40 18.51; H82 5.05 4.84 20.84; O83 5.44 5.16 21.66; H84 3.68 6.91 20.14; H85 4.89 4.78 22.35"}, "notes_on_the_results": {"doubts": ["Another proposed path, which might be lower, came to nothing in DFT. It reacted in another way first."]}, "run_times": ["search for the step's paths with the learned potential PET-MAD and D3(BJ) (85 atoms): 1,324 s on 16 vCPUs (AMD EPYC).", "starts for a second search with the learned potential PET-MAD and D3(BJ) (85 atoms): 169 s on 8 vCPUs (AMD EPYC).", "searches for saddles and their ends with a learned potential, and not DFT (85 atoms): 79 s on one shared H100.", "single points on a second search's paths with the learned potential PET-MAD and D3(BJ) (85 atoms): 68 s on 4 vCPUs (AMD EPYC).", "r²SCAN+rVV10 relaxation, with the learned potential PET-MAD choosing the steps, 10 runs (80 to 85 atoms): 58 to 302 s each on 16 vCPUs (AMD EPYC, Intel Xeon, Intel Xeon 6975P-C).", "r²SCAN+rVV10 single point, with a search for lower electronic states, 13 runs (80 to 85 atoms): 114 to 344 s each on 16 vCPUs (AMD EPYC, Intel Xeon).", "r²SCAN+rVV10 relaxation of a molecule in the DFT code, with the learned potential PET-MAD choosing the steps, 3 runs (2 to 3 atoms): 9 to 28 s each on 8 vCPUs (AMD EPYC).", "r²SCAN+rVV10 single point of a molecule in the DFT code, with a search for lower electronic states, 3 runs (2 to 3 atoms): 13 to 27 s each on 8 vCPUs (AMD EPYC).", "r²SCAN+rVV10 search for saddles and their ends in the DFT code, with the learned potential PET-MAD choosing the steps (85 atoms): 10,309 s on 16 vCPUs (Intel Xeon).", "search for the lowest product with the learned potential PET-MAD and D3(BJ), 2 runs (82 to 85 atoms): 229 to 321 s each on 16 vCPUs (AMD EPYC).", "first guesses at the step's saddles with the learned potential PET-MAD and D3(BJ) (82 atoms): 227 s on 16 vCPUs (AMD EPYC).", "relaxations with a learned potential, and not DFT (82 atoms): 58 s on one shared H100.", "checks of the proposed structures with the learned potential PET-MAD and D3(BJ) (82 atoms): 17 s on 8 vCPUs (AMD EPYC).", "rev-vdW-DF2 single point of a molecule in the DFT code, with a search for lower electronic states, 3 runs (2 to 3 atoms): 9 to 19 s each on 8 vCPUs (AMD EPYC, Intel Xeon).", "RPBE single point of a molecule in the DFT code, with a search for lower electronic states, 3 runs (2 to 3 atoms): 6 to 12 s each on 8 vCPUs (AMD EPYC, Intel Xeon).", "HSE06-D3(BJ) single point of a molecule in the DFT code, with a search for lower electronic states, 3 runs (2 to 3 atoms): 11 to 19 s each on 8 vCPUs (AMD EPYC, Intel Xeon).", "ωB97M-V single point of a molecule in the DFT code, with a search for lower electronic states, 3 runs (2 to 3 atoms): 30 to 74 s each on 8 vCPUs (AMD EPYC, Intel Xeon).", "rev-vdW-DF2 single point, with a search for lower electronic states (80 atoms): 300 s on 16 vCPUs (Intel Xeon).", "RPBE single point, with a search for lower electronic states (80 atoms): 75 s on 16 vCPUs (AMD EPYC).", "HSE06-D3(BJ) single point, with a search for lower electronic states (80 atoms): 21 s on one H100.", "ωB97M-V single point, with a search for lower electronic states (80 atoms): 79 s on one H100.", "rev-vdW-DF2 single points on 4 structures in the DFT code, with a search for lower electronic states (85 atoms): 1,146 s on 16 vCPUs (Intel Xeon).", "RPBE single points on 4 structures in the DFT code, with a search for lower electronic states (85 atoms): 1,019 s on 16 vCPUs (Intel Xeon).", "HSE06-D3(BJ) single points on 4 structures in the DFT code, with a search for lower electronic states (85 atoms): 92 s on one H100.", "ωB97M-V single points on 4 structures in the DFT code, with a search for lower electronic states (85 atoms): 324 s on one H100.", "r²SCAN+rVV10 force constants by finite differences in the DFT code, 5 runs (80 to 85 atoms): 1,410 to 2,340 s each on 16 vCPUs (AMD EPYC, Intel Xeon).", "r²SCAN+rVV10 force constants by finite differences in the DFT code, 3 runs (2 to 3 atoms): 27 to 78 s each on 8 vCPUs (AMD EPYC, Intel Xeon)."]}